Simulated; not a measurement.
{"formula": "BaSr3Sn2", "space_group": "Pmc2_1", "property": "band gap under pressure", "method": {"name": "r²SCAN, from cells of slightly less and more volume with the shape and atoms relaxed, at 0 K", "program": "dft", "known_error": "In our tests of r²SCAN on nine mostly stiff crystals without moments, the gap's dE/d ln V was on average 1.0 eV from the measured one and its dE/dP 7 meV per GPa, though a soft crystal's error per GPa can be many times that."}, "notes": ["The slopes leave out spin–orbit coupling, which can change them."], "caution": "Some of these results are doubtful; see the notes after them.", "structure": {"cell": {"a": 5.43, "b": 10.134, "c": 8.721}, "sites": [["Ba", "2a", 0, 0.07, 0], ["Sr", "2a", 0, 0.3279, 0.3704], ["Sr", "2b", 0.5, 0.178, 0.6709], ["Sr", "2b", 0.5, 0.4281, 0.0436], ["Sn", "2a", 0, 0.358, 0.7614], ["Sn", "2b", 0.5, 0.147, 0.2781]], "relaxed_in": "r²SCAN", "starting_structure": "a calculated one from the Alexandria database"}, "values": {"gap_slope_with_pressure_meV_per_GPa": -33.4, "gap_slope_with_log_volume_eV": 0.87, "least_direct_gap_slope_with_log_volume_eV": 0.87, "hydrostatic_bulk_modulus_GPa": 26.0}, "ground_state": {"method": "r²SCAN", "program": "dft", "energy_above_hull_meV_per_atom": 4, "band_gap_eV": 0.45, "band_gap_with_spin_orbit_eV": 0.43, "magnetic_order": "none"}, "notes_on_the_results": {"notes": ["With 2% less and more volume (steps of 0.02 in ln V), and the shape and atoms relaxed, the pressure changes by +0.54 and −0.50 GPa, which is a bulk modulus of 26.0 GPa. Each 1% of volume changes a by 0.26%, b by 0.28% and c by 0.46%.", "The r²SCAN gap changes by −18 meV when squeezed and by +16 meV when stretched, so dE/d ln V is 0.87 eV and dE/dP is −33.4 meV per GPa.", "The gap stays direct, so the least direct gap has nearly the same slope.", "A slope of under 1 eV in the volume is within the method's error, so even its sign is unsure.", "The remaining notes are on the crystal's structure and ground state.", "In r²SCAN, a gap as narrow as this crystal's is often half the real one, or less."]}, "run_times": {"this_property": ["r²SCAN relaxation in a fixed cell, 6 runs (12 atoms, 90 k-points): from 15 s (1 step) to 33 s (4 steps) on 16 vCPUs (AMD EPYC), summing to 2.5 min.", "r²SCAN single point with band energies, 3 runs (12 atoms, 54 k-points, bands at 52 k-points): 21 to 30 s each on 16 vCPUs (AMD EPYC), summing to 76 s.", "Together these used 60 vCPU-minutes."]}}